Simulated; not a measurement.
{"formula": "MgO", "space_group": "Fm-3m", "property": "the gap and the moments in a hybrid functional", "method": {"name": "a hybrid functional, starting from the crystal as relaxed in r²SCAN", "program": "dft", "settings": {"hybrid": "r2SCANh"}, "run_in": "r²SCANh", "as_run": ["The DFT code calculated the crystal as relaxed in r²SCAN, with no atom moved, in r²SCANh, which has 10% exact exchange at every range, with the rest of exchange and correlation from r²SCAN."], "in_general": "Bands and any moments are made self-consistent in the hybrid from the ground state's magnetic order, with atoms held and without spin–orbit coupling. The less a crystal screens, the more exact exchange it needs. In our tests against 125 nonmagnetic solids' measured gaps, HSE06 was mostly nearer where PBE0 gave under 5 eV, which averaged 0.5 too wide. PBE0 was nearer above. Beyond 6.5 eV both fell short. The DFT code gives the levels and the moments, and our own scripts find the band edges among them."}, "notes": ["The DFT code calculated the crystal as relaxed in r²SCAN, with no atom moved, in r²SCANh, which has 10% exact exchange at every range, with the rest of exchange and correlation from r²SCAN."], "values": {"band_gap_by_r²SCANh_in_eV": 6.55}, "structure": {"cell": {"a": 4.204}, "sites": [["Mg", "4a", 0, 0, 0], ["O", "4b", 0.5, 0.5, 0.5]], "relaxed_in": "r²SCAN", "starting_structure": "a measured one from the Crystallography Open Database"}, "notes_on_the_results": {"notes": ["Band gap (r²SCANh): 6.55 eV, direct, at Γ. r²SCAN's own gap is 5.68 eV, and direct."]}, "run_times": {"this_calculation": ["r²SCANh single point (2 atoms, 7×7×7 k-mesh): 4 s on 16 vCPUs (Intel Xeon)."]}}